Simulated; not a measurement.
{"formula": "Bi2(SO4)(TeO3)2", "space_group": "C2/c", "property": "phonon spectrum", "method": {"name": "harmonic phonons by finite displacements in r²SCAN", "program": "The DFT code for the forces and phonopy 4.13 for the interpolation, with our own scripts for the force constants and sums", "known_error": "In our tests of r²SCAN on insulators without moments, the highest optical frequency at Γ, without any longitudinal shift, was typically 1.3% from the measured one (91 crystals) and the entropy at 298 K 1.2% (62), with nine in ten within about 6 and 4%, but one soft polar mode was 30% too low."}, "notes": ["The force constants are from frozen waves at 6 distinct wavevectors, on a superlattice that is at least 15 Å across.", "The LO–TO splitting is from Born charges and ε∞ found by perturbation theory with r²SCAN.", "The optical frequencies at Γ are without the shift of the longitudinal modes.", "The sums over the modes are given whether or not the crystal survives to each temperature, and leave out anharmonicity and thermal expansion.", "An instability between the calculated wavevectors could be missed, as could a weak one to a uniform strain.", "The Debye temperature is that of a Debye spectrum with the same mean frequency, and can lie far from the usual one, which rests on the sound waves.", "The dispersion's lines are in the reciprocal axes of the conventional cell, and run from Γ up to the wave that doubles the primitive cell. A point with * is interpolated, which is least sure for the lowest branches, and can make a real mode imaginary. At ζ = 0 the longitudinal modes have their shift for that direction.", "Wavevectors q are in the reciprocal axes of the conventional cell.", "The vibrations are calculated without spin–orbit coupling, which can shift them with such heavy atoms.", "The remaining notes are on the crystal's structure and ground state.", "With spin–orbit coupling a gap in r²SCAN is usually too narrow, so it needn't be nearer the real one than the gap without."], "values": {"has_imaginary_modes": false, "highest_frequency_cm-1": 1152, "optical_frequencies_at_gamma_cm-1": [40, 49, 50, 55, 62, 64, 69, 72, 75, 80, 84, 90, 97, 98, 99, 104, 111, 113, 114, 117, 122, 130, 132, 135, 138, 140, 143, 152, 160, 161, 163, 169, 171, 180, 184, 198, 209, 225, 234, 241, 246, 247, 256, 257, 276, 337, 337, 348, 352, 374, 374, 376, 392, 402, 404, 439, 445, 451, 461, 470, 475, 582, 583, 584, 591, 600, 613, 628, 629, 632, 653, 662, 674, 696, 715, 738, 753, 764, 764, 977, 978, 1060, 1064, 1076, 1076, 1097, 1106], "highest_longitudinal_frequency_at_gamma_cm-1": 1152, "frequencies_at_zone_boundary_cm-1": {"q = (1, 0, 0)": [21, 34, 42, 49, 53, 55, 57, 58, 60, 64, 65, 67, 81, 81, 86, 100, 102, 105, 111, 115, 116, 116, 121, 123, 128, 137, 140, 140, 141, 142, 148, 151, 165, 167, 171, 179, 185, 196, 197, 210, 234, 235, 237, 247, 248, 253, 255, 276, 339, 347, 350, 352, 377, 380, 380, 381, 402, 407, 440, 446, 461, 469, 475, 476, 583, 583, 584, 590, 599, 617, 629, 632, 636, 654, 663, 678, 693, 715, 753, 756, 764, 770, 977, 978, 1060, 1065, 1077, 1078, 1099, 1149], "q = (1/2, 1/2, 0)": [30, 35, 42, 42, 49, 51, 53, 56, 68, 69, 74, 77, 78, 81, 86, 89, 91, 95, 109, 112, 115, 118, 121, 128, 130, 134, 139, 140, 147, 149, 150, 157, 162, 165, 167, 174, 186, 187, 195, 196, 234, 238, 240, 245, 256, 260, 268, 270, 337, 346, 355, 356, 379, 381, 381, 387, 401, 404, 440, 444, 454, 454, 470, 475, 582, 584, 585, 591, 619, 619, 630, 630, 655, 655, 672, 684, 701, 702, 747, 760, 763, 764, 977, 978, 1062, 1068, 1075, 1091, 1095, 1123], "q = (1, 0, 1/2)": [38, 38, 44, 44, 52, 52, 60, 60, 63, 63, 75, 75, 80, 80, 92, 92, 104, 104, 112, 112, 115, 115, 122, 122, 132, 132, 136, 136, 144, 144, 151, 151, 166, 166, 173, 173, 191, 191, 194, 194, 217, 217, 246, 246, 253, 253, 267, 267, 334, 334, 360, 360, 373, 373, 389, 389, 405, 405, 450, 450, 469, 469, 473, 473, 582, 582, 589, 589, 604, 604, 630, 630, 655, 655, 670, 670, 719, 719, 754, 754, 760, 760, 977, 977, 1070, 1070, 1081, 1081, 1106, 1106], "q = (1/2, 1/2, 1/2)": [40, 42, 44, 44, 47, 50, 57, 59, 61, 62, 69, 78, 79, 81, 89, 90, 96, 100, 108, 108, 119, 119, 124, 130, 133, 138, 140, 143, 144, 147, 150, 150, 156, 159, 170, 171, 188, 190, 191, 191, 226, 228, 245, 247, 254, 257, 263, 268, 334, 340, 361, 362, 380, 382, 383, 390, 402, 402, 447, 452, 453, 458, 473, 478, 582, 582, 589, 589, 619, 621, 628, 636, 647, 648, 661, 663, 720, 734, 749, 751, 764, 765, 977, 977, 1065, 1065, 1078, 1083, 1108, 1111], "q = (0, 0, 1/2)": [41, 41, 43, 43, 52, 52, 61, 61, 67, 67, 73, 73, 76, 76, 93, 93, 100, 100, 111, 111, 117, 117, 127, 127, 133, 133, 136, 136, 141, 141, 153, 153, 162, 162, 175, 175, 187, 187, 195, 195, 217, 217, 247, 247, 249, 249, 269, 269, 338, 338, 356, 356, 377, 377, 397, 397, 404, 404, 446, 446, 457, 457, 482, 482, 582, 582, 589, 589, 605, 605, 630, 630, 652, 652, 670, 670, 730, 730, 748, 748, 771, 771, 977, 977, 1069, 1069, 1076, 1076, 1113, 1113]}, "dispersion_cm-1": {"(ζ, 0, 0)": {"ζ = 0": [0, 0, 0, 40, 49, 51, 55, 62, 64, 69, 72, 75, 80, 84, 90, 97, 99, 100, 111, 112, 113, 117, 122, 130, 132, 135, 138, 140, 143, 152, 157, 160, 161, 168, 169, 171, 184, 193, 198, 209, 225, 234, 246, 247, 248, 256, 257, 276, 337, 348, 351, 352, 374, 374, 376, 392, 402, 404, 439, 445, 461, 470, 475, 476, 583, 583, 584, 591, 600, 614, 629, 632, 637, 653, 662, 676, 696, 715, 753, 764, 764, 766, 977, 978, 1061, 1064, 1076, 1076, 1097, 1151], "ζ = 1/2*": [11, 21, 38, 41, 50, 52, 55, 60, 60, 68, 68, 72, 79, 81, 86, 96, 102, 107, 108, 114, 116, 118, 120, 126, 131, 136, 139, 139, 140, 150, 151, 155, 164, 165, 171, 177, 184, 193, 198, 210, 228, 235, 244, 246, 248, 255, 255, 276, 338, 347, 351, 352, 374, 377, 379, 385, 402, 407, 439, 446, 461, 469, 475, 476, 583, 583, 584, 590, 600, 616, 630, 631, 636, 653, 663, 677, 694, 715, 753, 759, 764, 769, 977, 978, 1061, 1065, 1076, 1078, 1098, 1150], "ζ = 1": [21, 34, 42, 49, 53, 55, 57, 58, 60, 64, 65, 67, 81, 81, 86, 100, 102, 105, 111, 115, 116, 116, 121, 123, 128, 137, 140, 140, 141, 142, 148, 151, 165, 167, 171, 179, 185, 196, 197, 210, 234, 235, 237, 247, 248, 253, 255, 276, 339, 347, 350, 352, 377, 380, 380, 381, 402, 407, 440, 446, 461, 469, 475, 476, 583, 583, 584, 590, 599, 617, 629, 632, 636, 654, 663, 678, 693, 715, 753, 756, 764, 770, 977, 978, 1060, 1065, 1077, 1078, 1099, 1149]}, "(0, ζ, 0)": {"ζ = 0": [0, 0, 0, 42, 49, 50, 55, 62, 64, 71, 72, 75, 80, 84, 90, 97, 98, 105, 110, 113, 114, 117, 118, 122, 130, 132, 135, 138, 143, 148, 152, 160, 163, 169, 169, 173, 180, 184, 198, 209, 225, 235, 241, 247, 248, 256, 257, 276, 337, 348, 352, 353, 374, 376, 381, 392, 402, 409, 439, 445, 451, 461, 470, 475, 582, 584, 584, 591, 613, 628, 629, 632, 653, 662, 674, 684, 696, 715, 738, 759, 764, 764, 977, 978, 1060, 1064, 1076, 1097, 1106, 1111], "ζ = 1/2*": [26, 34, 37, 44, 53, 54, 55, 57, 63, 69, 75, 77, 80, 82, 88, 89, 90, 95, 108, 112, 113, 122, 123, 126, 131, 131, 140, 141, 145, 150, 153, 156, 162, 163, 166, 175, 186, 187, 192, 197, 234, 238, 241, 245, 256, 260, 268, 269, 339, 344, 355, 356, 378, 382, 384, 385, 401, 405, 440, 444, 454, 454, 469, 475, 582, 584, 585, 590, 616, 624, 627, 631, 654, 656, 670, 690, 699, 703, 744, 760, 763, 765, 977, 978, 1062, 1067, 1075, 1091, 1102, 1116], "ζ = 1": [21, 34, 42, 49, 53, 55, 57, 58, 60, 64, 65, 67, 81, 81, 86, 100, 102, 105, 111, 115, 116, 116, 121, 123, 128, 137, 140, 140, 141, 142, 148, 151, 165, 167, 171, 179, 185, 196, 197, 210, 234, 235, 237, 247, 248, 253, 255, 276, 339, 347, 350, 352, 377, 380, 380, 381, 402, 407, 440, 446, 461, 469, 475, 476, 583, 583, 584, 590, 599, 617, 629, 632, 636, 654, 663, 678, 693, 715, 753, 756, 764, 770, 977, 978, 1060, 1065, 1077, 1078, 1099, 1149]}, "(0, 0, ζ)": {"ζ = 0": [0, 0, 0, 40, 49, 51, 55, 62, 64, 69, 72, 79, 80, 84, 90, 97, 99, 99, 111, 112, 113, 117, 121, 122, 130, 133, 138, 140, 143, 152, 160, 160, 161, 166, 169, 171, 184, 186, 198, 209, 225, 234, 243, 246, 247, 256, 257, 276, 337, 348, 352, 352, 374, 376, 392, 402, 404, 407, 439, 445, 461, 464, 470, 475, 583, 583, 584, 591, 600, 615, 629, 632, 639, 653, 662, 696, 715, 728, 753, 764, 764, 770, 977, 978, 1064, 1074, 1076, 1076, 1097, 1127], "ζ = 1/4*": [20, 23, 41, 43, 50, 51, 58, 58, 61, 68, 70, 76, 80, 81, 90, 98, 100, 101, 111, 114, 115, 118, 119, 123, 130, 134, 138, 140, 145, 146, 153, 160, 162, 164, 170, 175, 183, 186, 194, 204, 221, 228, 243, 246, 249, 253, 262, 275, 336, 345, 353, 354, 375, 377, 394, 401, 404, 405, 443, 446, 458, 459, 478, 479, 583, 583, 586, 590, 601, 611, 629, 633, 641, 660, 660, 684, 723, 728, 752, 755, 765, 774, 977, 977, 1065, 1073, 1075, 1077, 1102, 1123], "ζ = 1/2": [41, 41, 43, 43, 52, 52, 61, 61, 67, 67, 73, 73, 76, 76, 93, 93, 100, 100, 111, 111, 117, 117, 127, 127, 133, 133, 136, 136, 141, 141, 153, 153, 162, 162, 175, 175, 187, 187, 195, 195, 217, 217, 247, 247, 249, 249, 269, 269, 338, 338, 356, 356, 377, 377, 397, 397, 404, 404, 446, 446, 457, 457, 482, 482, 582, 582, 589, 589, 605, 605, 630, 630, 652, 652, 670, 670, 730, 730, 748, 748, 771, 771, 977, 977, 1069, 1069, 1076, 1076, 1113, 1113]}}, "density_of_states": {"bin_width_cm-1": 100, "percent_of_modes": [19, 25, 9, 9, 9, 4, 9, 6, 0, 2, 5, 2]}, "mean_frequency_cm-1": 370, "mean_frequency_by_element_cm-1": {"Bi": 97, "Te": 185, "S": 659, "O": 433}, "debye_temperature_of_the_mean_frequency_K": 711, "widest_gap_cm-1": 201, "branch_groups": [{"branches": 48, "range_cm-1": [0, 277], "kinetic_energy_percent": {"O": 50, "Bi": 24, "Te": 22}}, {"branches": 4, "range_cm-1": [332, 363], "kinetic_energy_percent": {"O": 93}}, {"branches": 6, "range_cm-1": [372, 409], "kinetic_energy_percent": {"O": 96}}, {"branches": 6, "range_cm-1": [437, 506], "kinetic_energy_percent": {"O": 95}}, {"branches": 4, "range_cm-1": [581, 591], "kinetic_energy_percent": {"O": 78, "S": 22}}, {"branches": 14, "range_cm-1": [599, 775], "kinetic_energy_percent": {"O": 90}}, {"branches": 2, "range_cm-1": [976, 978], "kinetic_energy_percent": {"O": 100}}, {"branches": 6, "range_cm-1": [1060, 1152], "kinetic_energy_percent": {"O": 56, "S": 44}}], "zero_point_energy_meV_per_atom": 68.9, "vibrational_free_energy_meV_per_atom": {"50 K": 68, "100 K": 65, "200 K": 51, "298 K": 30, "600 K": -72, "1000 K": -261}, "vibrational_entropy_J_per_K_mol_atoms": {"50 K": 3.4, "100 K": 8.8, "200 K": 17.7, "298 K": 24.5, "600 K": 39.1, "1000 K": 51.1}, "isochoric_heat_capacity_J_per_K_mol_atoms": {"50 K": 5.5, "100 K": 10.2, "200 K": 15.5, "298 K": 18.6, "600 K": 22.6, "1000 K": 24.0}, "isochoric_specific_heat_at_298_K_J_per_g_K": 0.323, "mean_on_site_force_constant_N_per_m": {"Bi": 183, "Te": 468, "S": 1157, "O": 253}, "rms_displacement_along_one_axis_at_298_K_Å": {"Bi": 0.111, "Te": 0.104, "S": 0.111, "O": 0.145}, "rms_displacement_along_one_axis_at_0_K_Å": {"Bi": 0.035, "Te": 0.036, "S": 0.046, "O": 0.068}, "rms_displacement_by_axis_at_298_K_Å": {"Bi": {"a": 0.129, "b": 0.106, "c": 0.098}, "Te": {"a": 0.105, "b": 0.113, "c": 0.093}, "S": {"a": 0.115, "b": 0.116, "c": 0.103}, "O": {"a": 0.151, "b": 0.152, "c": 0.134}}}, "structure": {"cell": {"a": 15.829, "b": 7.563, "c": 8.117, "beta": 112.79}, "sites": [["Bi", "8f", 0.1814, 0.1479, 0.1436], ["Te", "8f", 0.1139, 0.4263, 0.4647], ["S", "4e", 0, 0.8979, 0.25], ["O", "8f", 0.0128, 0.214, 0.9083], ["O", "8f", 0.0833, 0.0093, 0.2988], ["O", "8f", 0.1244, 0.3703, 0.2461], ["O", "8f", 0.1957, 0.2665, 0.6218], ["O", "8f", 0.2013, 0.3879, 0.0056]], "relaxed_in": "r²SCAN", "starting_structure": "a calculated one from the Materials Cloud three-dimensional crystals database, as copied in the data set Massive Atomic Diversity"}, "ground_state": {"method": "r²SCAN", "program": "dft", "energy_above_hull_meV_per_atom": 0, "magnetic_order": "none"}, "notes_on_the_results": {"notes": ["The zone's boundary is listed only where a wave doubles the cell. The softest mode there has 48% of its kinetic energy on Bi, 32% on Te and 19% on O, and moves the atoms mostly along b. O moves furthest.", "The remaining notes are on the crystal's structure and ground state.", "Without spin–orbit coupling, a wide gap in r²SCAN of an oxide of Bi is typically within about 10% of the measured edge of absorption."]}, "run_times": {"this_property": ["r²SCAN single point (30 atoms, 32 k-points): 35 s on 4 vCPUs (AMD EPYC).", "r²SCAN single point, 205 runs: from 10 s (30 atoms, 32 k-points) to 2.1 min (60 atoms, 16 k-points) on 16 vCPUs (AMD EPYC), summing to 2.4 h.", "r²SCAN DFPT permittivity and Born charges with their ground state (30 atoms, 3×3×3 k-mesh, further k-points of its own for the field's response): 28 s on 16 vCPUs (AMD EPYC).", "phonopy, phonon spectrum and thermal properties from given force constants (30 atoms): 16 s on 4 vCPUs (AMD EPYC).", "phonopy, phonon density of states from given force constants (30 atoms): 7 s on 4 vCPUs (AMD EPYC).", "phonopy, phonon dispersion from given force constants (30 atoms): 2 s on 4 vCPUs (AMD EPYC).", "Together these used 38 vCPU-hours."]}}